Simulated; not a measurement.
{"formula": "CsB3H8", "space_group": "Cmcm", "property": "refractive index and optical absorption", "method": {"name": "r²SCAN by independent particles, moved to HSE06's gap, without excitons, local fields, phonons or spin–orbit coupling", "program": "dft", "known_error": "In our tests on 54 crystals with direct gaps over 1.2 eV, it missed the refractive index measured below the gap by 3% on average, while Abbe numbers were about a quarter too high, and absorption near the edge was often only half the measured."}, "notes": ["The onsets share the error of HSE06's gap. In our tests on 19 crystals other than halides to which it gave over 6 eV, HSE06 missed the measured gap, mostly an edge of absorption, by 0.65 eV on average, and was usually too narrow.", "Coordinates of k are in the reciprocal axes of the conventional cell.", "The remaining notes are on the crystal's structure and ground state.", "The crystal's relaxation began in space group Ama2 with 24 atoms in the primitive cell, and ended within 0.03 Å of the higher symmetry of space group Cmcm.", "The gap in r²SCAN is typically 20 to 30% too narrow, by our tests."], "structure": {"cell": {"a": 7.37, "b": 8.6, "c": 8.83}, "sites": [["Cs", "4c", 0, 0.1777, 0.25], ["B", "4c", 0, 0.6008, 0.25], ["B", "8f", 0, 0.2217, 0.6479], ["H", "8f", 0, 0.3552, 0.5888], ["H", "8g", 0.1366, 0.5244, 0.25], ["H", "16h", 0.1385, 0.1639, 0.6013]], "relaxed_in": "r²SCAN", "starting_structure": "a measured one from the Crystallography Open Database"}, "values": {"refractive_index_at_long_wavelengths": 1.61, "electronic_permittivity": 2.58, "refractive_index_at_589_nm": 1.62, "refractive_index_at_589_nm_by_polarisation": {"along a": 1.59, "along b": 1.63, "along c": 1.66}, "birefringence_at_long_wavelengths": 0.065, "birefringence_at_589_nm": 0.071, "abbe_number": 49, "onset_of_direct_absorption_at_1_per_μm_eV": 7.42, "onset_above_band_gap_eV": 0.27, "onset_of_direct_absorption_at_10_per_μm_eV": 7.52, "direct_absorption_at_589_nm_per_μm": 0, "efficiency_of_an_ideal_solar_cell_0.5_μm_thick_by_direct_absorption_percent": 0.0}, "ground_state": {"method": "r²SCAN", "program": "dft", "energy_above_hull_meV_per_atom": 41, "magnetic_order": "none"}, "notes_on_the_results": {"notes": ["Every transition is moved up by 0.86 eV, which makes the least direct gap 7.25 eV, as in HSE06. The band gap in HSE06 is 7.14 eV, and without phonons nothing is absorbed between the two.", "The transition across r²SCAN's least direct gap, at the zone-boundary point k = (0, 1, 0), is forbidden or nearly so: its Kane energy 2|p|²/m is under 0.01 eV. The first transition at that point whose mean Kane energy is 1 eV or more lies 0.32 eV higher.", "The polarisations' onsets lie close together: their spread, from where one reaches 1 per μm to where all do, is 0.05 eV.", "Up to 14 eV, the mean ε₂, smoothed, has peaks of 5.5 at 9.3 eV and 3.0 at 11.4 eV."]}, "run_times": {"this_property": ["HSE06 single point with band energies (24 atoms, 32 k-points, bands at 1 k-point): 16 s on 16 vCPUs (AMD EPYC).", "r²SCAN single point with independent-particle optics, 2 runs (24 atoms, 72 k-points): 15 s (1 k-point for the optics, 46 empty bands) and 2.8 min (69 empty bands) on 4 vCPUs (AMD EPYC).", "Together these used 16 vCPU-minutes."]}}